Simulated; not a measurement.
{"material": "amorphous Si₇₃Ca₁₉Y₈ oxide", "family": "silicate glasses and oxynitrides", "design": {"base": "Si", "second": "Ca", "second_percent": 19, "third": "Y", "third_percent": 8, "fourth": null, "fourth_percent": 0, "nitrogen": 0}, "nominal_atomic_percent": {"Ca": 6.86, "O": 63.9, "Si": 26.35, "Y": 2.89}, "method": "One cell of this glass, which learned potentials quenched from the melt and DFT then relaxed. One cell's values scatter about the glass's. Springs kept the hot anions from pairing. So fast a quench leaves more disorder than a real glass has, and the composition may really crystallise or unmix. VASP then calculated the cells in r²SCAN+rVV10 at one k-point, without spin. A cell counts as relaxed if no force is over 0.15 eV/Å. A learned potential proposes how the ions follow a strain or a field, and directions in which it slides are pinned. That can leave one cell's modulus a fifth too high. The moduli are Voigt's averages, an upper bound. Neighbours are counted within 1.32 times the cation's usual distance to its three nearest anions, and their means are over the cations. The mean bond length averages each kind of bond's median. The formation energy is from the elements' crystals and molecules, whose runs had their own cutoff and k-meshes, with no correction. The electrons' responses are plain r²SCAN's. The spectrum is of independent electrons on a finer mesh, with the empty bands raised by HSE06's shift. Tauc's line is fitted where α is 30,000 to 200,000 per cm, and no gap is given where it ends well below the cells' lowest transitions. The index is at 633 nm, from ε∞ in a finite field, with that spectrum's dispersion.", "check_against_measurements": {"summary": "Against measurements on dense films and bulk glasses of oxides and oxynitrides, this method's mean error, and its root-mean-square error in a change, were: density 1% low and 5% (45 cases); Young's modulus 18% low and 21% (29 cases); index 1% high and 3% (34 cases); dielectric constant κ 3% low and 37% (76 cases); Tauc gap 13% low and 23% (31 cases, and 1 with no value). Over amorphous materials of all sorts, they were 1% high and 2% for 50 bond lengths, and 1% high and 13% for 53 coordination numbers. No formation energy or thermal conductivity was compared.", "properties": {"density": {"bar": "met", "least_change_taken_as_resolved": "12%"}, "Young's modulus": {"bar": "missed, with an error in a change of 21% (23% among films), against a bar of 11% and 64% for predicting no change", "least_change_taken_as_resolved": "26%"}, "refractive index": {"bar": "missed, with an error in a change of 4.1% among films, against a bar of 3.5% and 19% for predicting no change", "least_change_taken_as_resolved": "7%"}, "dielectric constant κ": {"bar": "missed, with an error in a change of 37% (45% among films), against a bar of 15% and 90% for predicting no change", "least_change_taken_as_resolved": "57%"}, "Tauc gap": {"bar": "missed, with an error in a change of 23%, against a bar of 9% and 39% for predicting no change", "least_change_taken_as_resolved": "26%"}, "mean bond length": {"bar": "missed, with an error in a change of 2.7% among films, against a bar of 2% and 22% for predicting no change", "least_change_taken_as_resolved": "4%"}, "mean coordination number": {"bar": "missed, with an error in a change of 13% (15% among films), against a bar of 10% and 69% for predicting no change", "least_change_taken_as_resolved": "17%"}}}, "atoms_in_the_cell": {"Ca": 7, "O": 62, "Si": 26, "Y": 2}, "density_g_per_cm3": 2.718, "youngs_modulus_gpa": 62.864, "mean_coordination": 4.6, "mean_bond_length_angstrom": 1.886, "formation_energy_ev_per_atom": -3.106, "static_dielectric_constant": 6.615, "refractive_index": 1.579, "tauc_gap_ev": 6.578, "bulk_modulus_gpa": 40.555, "shear_modulus_gpa": 25.314, "electronic_dielectric_constant": 2.46, "hse06_gap_between_levels_at_gamma_ev": 5.819, "failures": [], "structure_from_the_learned_potential": {"cubic_cell_side_angstrom": 11.039, "positions_angstrom": {"Ca": [[0.545, 6.334, 5.368], [6.267, 0.32, 8.526], [1.467, 1.919, 1.628], [2.648, 4.62, 0.43], [5.41, 2.924, 10.264], [4.055, 6.281, 5.184], [10.562, 4.823, 1.496]], "O": [[0.382, 0.282, 7.339], [3.789, 6.885, 8.093], [8.789, 0.524, 8.248], [7.439, 1.977, 9.933], [9.988, 2.619, 9.221], [9.269, 8.354, 9.893], [5.566, 2.387, 7.952], [0.038, 0.046, 1.613], [2.172, 4.89, 4.936], [8.227, 5.92, 5.032], [0.07, 0.759, 3.942], [1.102, 6.224, 0.484], [7.222, 6.991, 10.961], [3.896, 0.049, 1.796], [4.06, 9.042, 3.484], [3.494, 2.306, 0.557], [3.46, 4.437, 9.453], [0.615, 9.437, 9.459], [6.172, 10.566, 3.131], [9.01, 2.528, 4.459], [1.457, 2.376, 8.391], [9.324, 5.261, 7.252], [6.027, 3.521, 1.83], [4.529, 4.725, 7.019], [9.462, 0.482, 10.747], [9.885, 9.305, 7.496], [7.393, 9.509, 6.203], [1.621, 9.836, 3.474], [6.206, 5.863, 3.268], [2.325, 8.566, 0.184], [2.37, 0.097, 10.709], [10.905, 7.114, 8.231], [10.0, 9.327, 3.485], [4.937, 2.736, 5.411], [2.83, 2.514, 3.839], [4.134, 0.385, 4.465], [5.732, 5.519, 9.335], [2.373, 7.404, 2.494], [3.906, 4.796, 2.978], [10.664, 6.6, 3.423], [4.862, 7.819, 10.262], [0.132, 2.384, 5.977], [7.343, 6.94, 7.309], [0.166, 8.49, 1.649], [8.267, 7.657, 3.148], [5.617, 7.677, 5.515], [9.809, 2.448, 1.47], [0.397, 4.668, 8.672], [9.455, 6.959, 1.144], [8.489, 4.871, 2.612], [3.193, 9.38, 8.906], [2.28, 7.758, 5.072], [8.519, 0.433, 2.344], [5.604, 8.895, 7.966], [9.378, 0.28, 5.712], [5.033, 5.727, 0.834], [2.649, 1.496, 6.29], [0.881, 3.292, 10.897], [9.314, 5.735, 9.907], [6.947, 4.251, 6.544], [1.437, 4.046, 2.422], [5.014, 0.553, 10.337]], "Si": [[7.842, 6.069, 3.466], [7.874, 5.587, 6.561], [2.507, 4.111, 3.6], [8.898, 1.497, 9.602], [10.207, 5.667, 8.548], [0.17, 10.375, 3.094], [3.796, 0.734, 0.3], [9.652, 0.832, 1.275], [6.506, 8.252, 6.67], [0.466, 3.195, 9.376], [4.34, 8.264, 8.785], [9.966, 7.765, 2.572], [4.279, 5.364, 8.498], [1.199, 1.654, 6.985], [5.741, 6.521, 10.63], [5.365, 4.907, 2.244], [10.464, 8.575, 8.812], [9.854, 10.884, 7.212], [4.594, 10.539, 3.169], [1.455, 7.608, 1.163], [3.646, 1.782, 5.038], [2.55, 8.504, 3.69], [10.15, 1.583, 4.977], [8.809, 7.052, 10.74], [5.544, 3.432, 6.773], [2.093, 9.664, 10.086]], "Y": [[7.863, 9.844, 4.088], [7.939, 2.706, 2.648]]}}, "structure_relaxed_by_dft": {"cubic_cell_side_angstrom": 11.004, "positions_angstrom": {"Ca": [[0.628, 6.341, 5.396], [6.23, 0.323, 8.55], [1.392, 1.884, 1.638], [2.622, 4.596, 0.467], [5.391, 2.944, 10.276], [4.116, 6.173, 5.106], [10.506, 4.79, 1.489]], "O": [[0.309, 0.325, 7.338], [3.742, 6.887, 8.117], [8.669, 0.686, 8.102], [7.436, 2.021, 10.001], [9.931, 2.726, 9.151], [9.202, 8.384, 9.928], [5.52, 2.374, 7.981], [0.083, 10.929, 1.455], [2.185, 4.848, 4.948], [8.193, 5.8, 5.027], [0.071, 0.652, 3.749], [1.089, 6.237, 0.528], [7.195, 6.976, 0.022], [3.86, 0.086, 1.822], [4.169, 9.032, 3.444], [3.459, 2.346, 0.603], [3.451, 4.434, 9.468], [0.59, 9.466, 9.452], [6.191, 10.746, 3.136], [8.968, 2.396, 4.27], [1.408, 2.447, 8.29], [9.299, 5.24, 7.275], [5.992, 3.481, 1.754], [4.506, 4.722, 7.031], [9.507, 0.465, 10.529], [9.742, 9.35, 7.541], [7.35, 9.487, 6.154], [1.683, 9.77, 3.485], [6.152, 5.762, 3.3], [2.304, 8.597, 0.216], [2.354, 0.157, 10.682], [10.819, 7.17, 8.232], [9.946, 9.245, 3.498], [4.893, 2.735, 5.431], [2.793, 2.469, 3.847], [4.112, 0.36, 4.502], [5.714, 5.556, 9.324], [2.476, 7.369, 2.495], [3.86, 4.714, 2.94], [10.636, 6.522, 3.473], [4.856, 7.854, 10.263], [0.143, 2.315, 5.8], [7.345, 6.932, 7.29], [0.237, 8.485, 1.808], [8.214, 7.556, 3.179], [5.6, 7.61, 5.51], [9.827, 2.335, 1.38], [0.437, 4.758, 8.682], [9.476, 6.993, 1.181], [8.426, 4.79, 2.555], [3.172, 9.392, 8.893], [2.403, 7.71, 5.067], [8.51, 0.28, 2.133], [5.584, 8.874, 7.944], [9.367, 0.22, 5.6], [4.993, 5.727, 0.853], [2.629, 1.452, 6.3], [0.877, 3.298, 10.852], [9.279, 5.756, 9.923], [6.924, 4.215, 6.601], [1.375, 4.008, 2.442], [5.004, 0.594, 10.354]], "Si": [[7.799, 5.958, 3.469], [7.854, 5.551, 6.572], [2.464, 4.059, 3.603], [8.867, 1.574, 9.512], [10.17, 5.704, 8.556], [0.222, 10.159, 2.924], [3.769, 0.781, 0.334], [9.674, 0.72, 1.12], [6.482, 8.226, 6.65], [0.466, 3.254, 9.326], [4.314, 8.27, 8.778], [9.917, 7.697, 2.658], [4.251, 5.372, 8.505], [1.152, 1.659, 6.918], [5.714, 6.54, 10.635], [5.323, 4.849, 2.225], [10.379, 8.626, 8.828], [9.749, 10.904, 7.152], [4.614, 10.569, 3.171], [1.507, 7.6, 1.209], [3.616, 1.759, 5.055], [2.665, 8.478, 3.695], [10.144, 1.482, 4.795], [8.775, 7.068, 10.766], [5.508, 3.416, 6.797], [2.069, 9.687, 10.07]], "Y": [[7.828, 9.814, 4.051], [7.89, 2.546, 2.468]]}}, "run_times": ["melt and quench on the learned potential PET-MAD-S 1.6 (with VASP's single points, to correct its pressure), 6 runs (97 to 102 atoms): 4,007 to 6,619 s each on 4 vCPUs (AMD EPYC, Intel Xeon).", "r²SCAN+rVV10 relaxation in VASP, 6 runs (97 to 102 atoms): 371 to 961 s each on 16 vCPUs (AMD EPYC, Intel Xeon).", "r²SCAN response to a field in VASP, 4 runs (97 to 102 atoms): 1,479 to 2,853 s each on 16 vCPUs (AMD EPYC).", "r²SCAN+rVV10 force constants in VASP, 4 runs (97 to 102 atoms): 430 to 932 s each on 16 vCPUs (AMD EPYC, Intel Xeon).", "r²SCAN+rVV10 elastic constants in VASP, 6 runs (97 to 102 atoms): 957 to 1,688 s each on 16 vCPUs (AMD EPYC).", "HSE06 levels in VASP, 4 runs (97 to 102 atoms): 148 to 294 s each on 16 vCPUs (AMD EPYC, Intel Xeon).", "r²SCAN optical spectrum in VASP, 4 runs (97 to 102 atoms): 398 to 845 s each on 16 vCPUs (AMD EPYC, Intel Xeon)."]}